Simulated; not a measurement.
{"formula": "RbCdSnBr6", "space_group": "P-31c", "property": "Bader charges", "method": {"name": "r²SCAN+rVV10, with Bader's analysis of the density", "program": "our DFT code", "known_error": "In our tests on over 100 crystals, our DFT code's and VASP's mean charges of an element differed by 0.01 e in the median, and by about 0.3 e at most, in perchlorates, where our DFT code's match a calculation with all the electrons."}, "notes": ["A Bader charge is not an oxidation state: in a salt it's usually smaller, and in an alloy it also counts how the atoms share the space.", "Our own script averages the atoms' charges, and gives any maximum of the density on a bond between two like atoms of a non-metal or metalloid to those atoms.", "The values leave out spin–orbit coupling.", "The remaining notes are on the crystal's structure and ground state.", "r²SCAN+rVV10 can choose the wrong magnetic order, or give one to a crystal that really has none."], "caution": "The crystal's structure or ground state is in some doubt; see the notes after the results.", "structure": {"cell": {"a": 7.163, "c": 14.647}, "sites": [["Rb", "2b", 0, 0, 0], ["Cd", "2c", "1/3", "2/3", 0.25], ["Sn", "2d", "2/3", "1/3", 0.25], ["Br", "12i", 0.0008, 0.3736, 0.1394]], "relaxed_in": "r²SCAN+rVV10", "starting_structure": "a calculated one from the Alexandria database"}, "values": {"mean_charges_e": {"Rb": 0.86, "Cd": 1.1, "Sn": 1.46, "Br": -0.57}, "mean_basin_volumes_Å3": {"Rb": 29.7, "Cd": 17.0, "Sn": 18.7, "Br": 41.2}}, "ground_state": {"method": "r²SCAN+rVV10", "program": "our DFT code", "energy_above_hull_meV_per_atom": 100, "magnetic_order": "antiferromagnetic"}, "notes_on_the_results": {"notes": ["The basins leave out 4% of the cell, where the density is under 0.001 electrons per bohr³.", "The remaining notes are on the crystal's structure and ground state.", "The spins lie 7.2 Å or more apart and hardly couple, so they would be paramagnetic at all but the lowest temperatures.", "In r²SCAN+rVV10, a gap as narrow as this crystal's is often half the real one, or less.", "By the formula's charges, its Sn has a partly filled s shell, so in the real crystal those ions may split into two valences, and have no moments. In our tests the lowest forms of BaBiO₃, SrBiO₃ and BiO₂ had two Bi sites and no moments."]}, "run_times": {"this_property": ["Our DFT code, r²SCAN+rVV10 single point with Bader charges (36 atoms, 54 k-points, spin-polarised): 60 s on 16 vCPUs (AMD EPYC)."]}}